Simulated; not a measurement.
{"formula": "MgNi4Zn5", "space_group": "P4/mmm", "property": "Bader charges", "method": {"name": "r²SCAN, with Bader's analysis of the density", "program": "our DFT code", "known_error": "In our tests on over 100 crystals, our DFT code's and VASP's mean charges of an element differed by 0.01 e in the median, and by about 0.3 e at most, in perchlorates, where our DFT code's match a calculation with all the electrons."}, "notes": ["Sites are numbered by element in the order of the structure's list, and are given only where an element's atoms differ by 0.05 e or more.", "A Bader charge is not an oxidation state: in a salt it's usually smaller, and in an alloy it also counts how the atoms share the space.", "Our own script averages the atoms' charges, and gives any maximum of the density on a bond between two like atoms of a non-metal or metalloid to those atoms.", "Electrons between the atoms, as in an electride, count as an atom's unless the density has a maximum there."], "structure": {"cell": {"a": 2.917, "c": 14.788}, "sites": [["Mg", "1a", 0, 0, 0], ["Ni", "2g", 0, 0, 0.2211], ["Ni", "2g", 0, 0, 0.4074], ["Zn", "1d", 0.5, 0.5, 0.5], ["Zn", "2h", 0.5, 0.5, 0.1297], ["Zn", "2h", 0.5, 0.5, 0.3142]], "relaxed_in": "r²SCAN", "starting_structure": "a calculated one from the Alexandria database"}, "values": {"mean_charges_e": {"Mg": 1.52, "Ni": -0.26, "Zn": -0.1}, "charges_of_unlike_sites_e": {"Ni1": -0.28, "Ni2": -0.23, "Zn1": 0.23, "Zn2": -0.6, "Zn3": 0.23}, "mean_basin_volumes_Å3": {"Mg": 6.2, "Ni": 12.3, "Zn": 14.1}}, "ground_state": {"method": "r²SCAN", "program": "our DFT code", "energy_above_hull_meV_per_atom": 56, "magnetic_order": "none"}, "run_times": {"this_property": ["Our DFT code, r²SCAN single point with Bader charges (10 atoms, 676 k-points): 39 s on 4 vCPUs (AMD EPYC)."]}}